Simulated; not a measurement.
{"material": "amorphous SiO₂/largely crystalline HfO₂ with an oxide layer of 50% Mg and 50% Sr", "family": "dipole layers between amorphous silica and largely crystalline hafnia", "design": {"dopant": "Mg", "codopant": "Sr", "share": 50}, "added_cations_1e14_per_cm2": {"Mg": 3.63, "Sr": 3.63}, "method": "Learned potentials made this structure. NEP89 quenched the two films, and PET-MAD relaxed them, and then, with every mass set to 25 u, melted the middle of the stack at 5000 K, held it at 3200 K for 4.5 ps, cooled it to 1400 K in 9 ps and then to 100 K, and relaxed it. r²SCAN at 500 eV (PAW, Γ point, dipole correction) then relaxed it for up to 12 steps, towards 0.12 eV/Å. Atoms tagged 0 stayed where the potentials put them, and those tagged 2 moved as one body. The undoped stacks' and crystalline oxides' values were calculated beforehand in the DFT code, with the same PAW files. A threshold shift is the vacuum step of a blank, which is the same stack with a layer of HfO₂, less this stack's.", "check_against_measurements": "This method missed its check: for six elements, differences between mean shifts were 0.32 V off, where 0.25 was allowed and predicting no change gives 0.44. That supports a large change's direction, and not its size. The other quantities are unchecked. Measured with Sr alone, in other stacks: the most negative of five caps of unknown dose (Kirsch et al., Applied Physics Letters, 2008), whose shifts were 0.25 to 0.6 V in size (Sivasubramani et al., VLSI Symposium 2007).", "limits": "There is no silicon channel, gate metal or fixed charge, and the layer was put at the interface by hand. The potentials have no explicit long-range electrostatics. PET-MAD's energies favour large dipoles more than r²SCAN's do, so it probably exaggerates differences between layers. The slab's free faces can set its gap. The melt's height is fixed by an assumed volume for each oxide, which the added thickness mostly repeats.", "note": "This is one small glass. Its step scatters from glass to glass by 0.6 to 1.2 V, depending on the layer, so only the mean of many is a prediction. A state's shares are as the DFT code divides it among the atoms, and another division would give other shares.", "zero_of_the_shifts": "The blank only adds HfO₂ to HfO₂, which should shift nothing, yet its vacuum step lies 0.26 ± 0.05 V from that of the stack with no layer, for an unknown cause. So the zero of these shifts is unsure by about that much, and those from the blank were mostly more negative than the measured ones.", "threshold_shift_of_all_cells_V": {"mean": -0.717, "standard_error": 0.08, "cells": 128, "mean_from_the_stack_with_no_layer": -0.452}, "r2SCAN": {"vacuum_step_hafnia_less_silica_eV": -0.1, "slab_gap_eV": 4.153, "highest_filled_state_shares": {"Si": 0.01, "O": 0.94, "Hf": 0.03, "Mg": 0.0, "Sr": 0.02}, "lowest_empty_state_shares": {"Si": 0.3, "O": 0.67, "Hf": 0.0, "Mg": 0.01, "Sr": 0.02}, "threshold_shift_V": -1.141, "largest_force_left_eV_per_angstrom": 0.105, "dopants": {"Mg": {"effective_coordination_number": 3.93, "oxygen_bond_angstrom": 2.011, "share_of_its_oxygens_on_Si": 0.67, "share_of_its_oxygens_on_Hf": 0.33}, "Sr": {"effective_coordination_number": 5.32, "oxygen_bond_angstrom": 2.552, "share_of_its_oxygens_on_Si": 0.62, "share_of_its_oxygens_on_Hf": 0.43}}, "Si_O_Si_bridges": 42, "oxygens_on_one_Si": 12, "O_O_bonds": 0}, "structure_from_the_learned_potentials": {"cell_angstrom": [10.5, 10.5, 29.0], "elements": "Si Si O O O O Si Si O Si Si Si O O Si O O O O O Si Si Si O Si Si O O Si Si O Si O O O O O Si Si O O O O O O O O O O O Si O Si O O O Si O O O Si O O O O O O O O Si Si O O O O O Hf Hf Hf O O O Hf O O O O O Hf O Hf O Hf O O O O Hf O O Hf O Hf Hf Hf O O Hf Hf O Hf O O O O O Hf O O O O O Hf Hf Hf O Hf O Hf O O O O O O Hf O O O O O Hf O Hf O Mg O Sr Mg O Sr Sr O O O Mg O Mg O Sr", "tags": "1110111010001000001010101001111100010000111001100100101001011110011001011121111112121222212121211222122211121122221211122121211222111122222211211111111111111111", "positions_angstrom": [[2.304, 0.713, 12.238], [8.257, 0.969, 9.442], [1.741, 5.764, 9.763], [2.651, 1.291, 7.418], [3.348, 10.185, 13.028], [8.661, 0.412, 12.953], [4.026, 8.704, 12.627], [8.625, 1.405, 6.308], [8.142, 7.605, 12.907], [2.862, 2.906, 7.348], [1.826, 6.92, 8.701], [10.411, 3.842, 6.258], [3.518, 7.678, 13.697], [6.499, 3.457, 7.581], [7.624, 4.631, 7.626], [4.256, 3.054, 6.427], [7.015, 5.874, 6.802], [8.949, 10.359, 5.886], [5.903, 6.363, 12.055], [7.37, 8.236, 5.76], [9.824, 0.027, 11.978], [3.783, 0.12, 7.455], [2.566, 4.353, 10.136], [3.461, 9.398, 6.424], [6.784, 7.736, 12.015], [7.291, 8.768, 8.966], [8.755, 1.414, 7.951], [7.593, 5.777, 16.043], [9.85, 7.721, 12.994], [7.75, 3.853, 10.539], [0.721, 0.722, 12.635], [5.138, 4.937, 11.84], [2.096, 7.242, 5.555], [6.136, 8.044, 8.076], [7.091, 1.838, 5.822], [4.475, 4.308, 13.213], [9.135, 4.276, 7.171], [0.604, 6.722, 6.042], [6.324, 7.329, 6.612], [3.176, 3.6, 8.807], [3.052, 2.116, 12.495], [10.157, 8.892, 11.871], [6.327, 4.0, 11.29], [7.843, 4.937, 9.189], [9.776, 2.42, 5.676], [7.395, 7.985, 10.424], [1.571, 8.385, 9.377], [1.421, 3.504, 6.841], [3.222, 7.095, 7.878], [7.668, 2.321, 10.056], [3.409, 7.758, 6.4], [8.639, 8.682, 8.007], [8.966, 4.848, 16.128], [4.869, 7.239, 5.891], [3.559, 8.435, 11.072], [10.0, 7.893, 5.777], [8.78, 8.806, 6.358], [2.193, 0.184, 10.71], [7.026, 10.352, 9.214], [9.043, 4.3, 11.333], [3.15, 3.301, 13.615], [8.686, 4.227, 17.677], [1.463, 3.601, 10.941], [5.224, 0.85, 7.231], [3.758, 9.966, 8.916], [10.454, 6.339, 12.436], [3.914, 4.981, 10.806], [0.204, 5.249, 5.422], [0.657, 6.54, 7.659], [2.761, 9.353, 10.018], [5.748, 2.313, 6.709], [9.452, 0.4, 10.384], [3.416, 4.138, 17.84], [6.083, 2.485, 19.779], [7.849, 2.538, 23.573], [8.853, 2.594, 19.619], [7.409, 6.098, 18.235], [4.727, 4.309, 19.431], [4.935, 7.842, 19.496], [1.145, 7.825, 18.007], [0.851, 0.9, 17.906], [2.599, 6.042, 23.567], [10.129, 7.798, 19.417], [10.29, 2.54, 23.516], [8.751, 7.7, 17.862], [7.851, 6.036, 23.568], [2.592, 9.541, 23.57], [10.244, 7.793, 21.559], [8.995, 7.789, 23.146], [6.174, 7.778, 17.926], [6.408, 9.537, 22.046], [0.893, 2.556, 19.937], [8.996, 0.786, 23.148], [0.892, 5.977, 19.847], [7.521, 4.284, 21.756], [2.661, 9.34, 16.175], [8.91, 9.546, 19.504], [3.742, 0.789, 23.146], [4.994, 0.788, 21.561], [7.524, 0.785, 21.76], [2.202, 2.543, 18.37], [4.995, 7.787, 21.559], [3.742, 7.79, 23.143], [3.745, 4.29, 23.147], [9.944, 0.822, 19.415], [6.117, 9.565, 19.947], [0.893, 4.146, 17.869], [1.159, 6.042, 22.04], [7.537, 9.551, 17.921], [6.122, 6.057, 19.94], [6.409, 6.036, 22.045], [7.522, 7.789, 21.758], [4.994, 4.288, 21.563], [10.246, 0.789, 21.56], [0.884, 9.586, 19.888], [10.291, 6.041, 23.513], [2.044, 5.892, 17.946], [6.05, 0.607, 17.863], [3.599, 2.541, 19.816], [2.272, 7.793, 21.752], [2.274, 0.792, 21.754], [3.647, 9.379, 19.231], [6.408, 2.535, 22.046], [7.293, 2.47, 18.017], [1.156, 9.542, 22.041], [8.617, 0.906, 17.779], [4.783, 0.751, 19.42], [10.286, 9.542, 23.515], [1.159, 2.541, 22.042], [2.597, 2.541, 23.572], [9.581, 3.77, 15.112], [10.122, 5.986, 16.229], [2.348, 6.093, 16.021], [8.863, 5.972, 19.645], [5.033, 9.537, 23.513], [8.996, 4.286, 23.143], [5.039, 2.537, 23.52], [5.041, 6.041, 23.519], [7.844, 9.538, 23.578], [2.273, 4.291, 21.756], [3.672, 6.265, 19.136], [10.002, 4.26, 19.435], [10.245, 4.287, 21.557], [2.073, 9.723, 17.983], [5.698, 8.851, 12.506], [0.947, 4.861, 15.278], [6.836, 2.529, 16.106], [5.276, 4.431, 15.7], [0.294, 4.334, 12.301], [3.402, 0.97, 17.824], [8.762, 1.208, 15.139], [4.479, 0.512, 15.636], [7.956, 9.415, 16.037], [6.133, 4.405, 18.019], [3.615, 2.699, 15.034], [2.115, 7.829, 15.034], [1.746, 4.103, 13.698], [9.06, 7.725, 15.876], [10.424, 8.088, 14.453], [9.637, 6.46, 10.186]]}, "structure_after_r2SCAN": {"cell_angstrom": [10.5, 10.5, 29.0], "elements": "Si Si O O O O Si Si O Si Si Si O O Si O O O O O Si Si Si O Si Si O O Si Si O Si O O O O O Si Si O O O O O O O O O O O Si O Si O O O Si O O O Si O O O O O O O O Si Si O O O O O Hf Hf Hf O O O Hf O O O O O Hf O Hf O Hf O O O O Hf O O Hf O Hf Hf Hf O O Hf Hf O Hf O O O O O Hf O O O O O Hf Hf Hf O Hf O Hf O O O O O O Hf O O O O O Hf O Hf O Mg O Sr Mg O Sr Sr O O O Mg O Mg O Sr", "tags": "1110111010001000001010101001111100010000111001100100101001011110011001011121111112121222212121211222122211121122221211122121211222111122222211211111111111111111", "positions_angstrom": [[2.242, 0.678, 12.22], [8.252, 0.972, 9.436], [1.724, 5.766, 9.754], [2.651, 1.291, 7.418], [3.301, 10.159, 12.991], [8.565, 0.362, 12.838], [3.976, 8.675, 12.599], [8.625, 1.405, 6.308], [8.095, 7.581, 12.887], [2.862, 2.906, 7.348], [1.826, 6.92, 8.701], [10.411, 3.842, 6.258], [3.429, 7.635, 13.634], [6.499, 3.457, 7.581], [7.624, 4.631, 7.626], [4.256, 3.054, 6.427], [7.015, 5.874, 6.802], [8.949, 10.359, 5.886], [5.864, 6.34, 12.039], [7.37, 8.236, 5.76], [9.773, -0.008, 11.918], [3.783, 0.12, 7.455], [2.543, 4.356, 10.125], [3.461, 9.398, 6.424], [6.737, 7.718, 12.001], [7.291, 8.768, 8.966], [8.755, 1.414, 7.951], [7.362, 5.743, 15.897], [9.798, 7.728, 12.944], [7.716, 3.854, 10.538], [0.661, 0.649, 12.613], [5.088, 4.921, 11.823], [2.096, 7.242, 5.555], [6.136, 8.044, 8.076], [7.091, 1.838, 5.822], [4.376, 4.274, 13.16], [9.135, 4.276, 7.171], [0.604, 6.722, 6.042], [6.324, 7.329, 6.612], [3.176, 3.6, 8.807], [2.959, 2.094, 12.478], [10.084, 8.858, 11.771], [6.277, 3.984, 11.265], [7.843, 4.937, 9.189], [9.776, 2.42, 5.676], [7.361, 7.974, 10.415], [1.553, 8.393, 9.344], [1.421, 3.504, 6.841], [3.222, 7.095, 7.878], [7.66, 2.325, 10.047], [3.409, 7.758, 6.4], [8.639, 8.682, 8.007], [8.755, 4.845, 15.958], [4.869, 7.239, 5.891], [3.525, 8.423, 11.038], [10.0, 7.893, 5.777], [8.78, 8.806, 6.358], [2.156, 0.18, 10.682], [7.026, 10.352, 9.214], [8.994, 4.317, 11.339], [3.039, 3.286, 13.589], [8.52, 4.242, 17.523], [1.433, 3.612, 10.929], [5.224, 0.85, 7.231], [3.758, 9.966, 8.916], [10.419, 6.349, 12.402], [3.89, 5.005, 10.767], [0.204, 5.249, 5.422], [0.657, 6.54, 7.659], [2.734, 9.355, 9.997], [5.748, 2.313, 6.709], [9.476, 0.406, 10.328], [3.255, 4.158, 17.725], [5.894, 2.49, 19.639], [7.647, 2.554, 23.428], [8.663, 2.613, 19.471], [7.234, 6.111, 18.095], [4.553, 4.319, 19.306], [4.765, 7.86, 19.356], [0.96, 7.839, 17.868], [0.676, 0.916, 17.751], [2.397, 6.059, 23.421], [9.946, 7.82, 19.272], [10.088, 2.557, 23.371], [8.577, 7.708, 17.717], [7.649, 6.053, 23.423], [2.39, 9.558, 23.425], [10.042, 7.81, 21.414], [8.793, 7.806, 23.0], [5.997, 7.789, 17.774], [6.206, 9.554, 21.9], [0.701, 2.583, 19.774], [8.794, 0.803, 23.003], [0.71, 5.983, 19.694], [7.319, 4.301, 21.611], [2.501, 9.365, 16.047], [8.732, 9.561, 19.354], [3.54, 0.805, 23.001], [4.792, 0.804, 21.416], [7.322, 0.802, 21.614], [2.039, 2.558, 18.224], [4.793, 7.803, 21.414], [3.54, 7.807, 22.998], [3.543, 4.306, 23.002], [9.771, 0.84, 19.262], [5.94, 9.578, 19.798], [0.724, 4.174, 17.679], [0.957, 6.059, 21.894], [7.36, 9.559, 17.782], [5.955, 6.081, 19.792], [6.207, 6.053, 21.899], [7.32, 7.805, 21.612], [4.792, 4.304, 21.418], [10.044, 0.805, 21.415], [0.698, 9.61, 19.735], [10.089, 6.058, 23.368], [1.887, 5.918, 17.855], [5.873, 0.613, 17.728], [3.408, 2.551, 19.69], [2.07, 7.81, 21.606], [2.072, 0.808, 21.609], [3.472, 9.383, 19.083], [6.206, 2.551, 21.901], [7.114, 2.481, 17.892], [0.954, 9.559, 21.895], [8.444, 0.918, 17.635], [4.601, 0.759, 19.288], [10.084, 9.559, 23.37], [0.957, 2.558, 21.897], [2.395, 2.558, 23.426], [9.395, 3.728, 14.989], [9.892, 6.0, 16.003], [2.179, 6.094, 15.93], [8.686, 5.974, 19.498], [4.831, 9.554, 23.368], [8.794, 4.303, 22.998], [4.837, 2.554, 23.374], [4.839, 6.058, 23.374], [7.642, 9.554, 23.433], [2.071, 4.307, 21.611], [3.51, 6.283, 19.023], [9.822, 4.268, 19.277], [10.043, 4.304, 21.412], [1.899, 9.74, 17.843], [5.644, 8.824, 12.487], [0.793, 4.778, 15.291], [6.646, 2.536, 15.977], [5.108, 4.463, 15.634], [0.231, 4.338, 12.289], [3.232, 0.981, 17.702], [8.575, 1.227, 15.023], [4.379, 0.52, 15.559], [7.772, 9.428, 15.892], [5.973, 4.404, 17.911], [3.478, 2.699, 15.013], [1.986, 7.819, 14.948], [1.636, 4.079, 13.685], [8.906, 7.759, 15.73], [10.35, 8.173, 14.379], [9.616, 6.476, 10.173]]}, "run_times": ["melt and quench of 2 cells with the learned potential PET-MAD, 64 runs (160 atoms): 1,977 to 6,755 s each on 4 vCPUs (AMD EPYC, Intel Xeon).", "r²SCAN relaxation, 128 runs (160 atoms): 87 to 1,146 s each on 16 vCPUs (AMD EPYC, Intel Xeon).", "HSE06 single point, 4 runs (160 atoms): 406 to 487 s each on 16 vCPUs (AMD EPYC)."]}